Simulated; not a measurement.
{"formula": "TiNb3N4", "space_group": "Pm-3m", "property": "dilute substitutional solute", "of": {"solute": "Pt"}, "method": {"name": "r²SCAN supercell, relaxed in a fixed cell and corrected for its strain", "program": "dft", "known_error": "In pure non-magnetic metals, plain r²SCAN missed 22 measured heats of solution by 0.13 eV on average and up to 0.5, 32 changes of volume by 0.6 Å³ and up to 3.8, with transition metals' the worst, and 18 bindings with a vacancy by 0.07 eV and up to 0.2, and all three heats at saturation were 0.3 to 0.7 eV too high; no compound was checked."}, "notes": ["One atom of Pt took the place of one of Ti or N or Nb in a supercell of 72 atoms that repeats every 9.8 Å, and the atoms were relaxed in the fixed cell. Each of four unlike sites was calculated.", "No site between the atoms was calculated. Each relaxation kept its starting symmetry, so a lower form with less would have been missed. Zero-point motion and the entropy of vibrations are left out.", "An element's sites are numbered in the order in which the structure lists them."], "caution": "Some of these results are doubtful; see the notes after them.", "structure": {"cell": {"a": 4.373}, "sites": [["Ti", "1a", 0, 0, 0], ["Nb", "3c", 0, 0.5, 0.5], ["N", "1b", 0.5, 0.5, 0.5], ["N", "3d", 0.5, 0, 0]], "relaxed_in": "r²SCAN", "starting_structure": "an ordered model of a disordered alloy, made by putting other elements into a structure from the Materials Project or the Crystallography Open Database and relaxing it with the learned potential PET-OMat"}, "values": {"heat_of_solution_from_its_element_eV": null, "heat_of_solution_at_saturation_eV": null, "change_of_volume_Å3_per_solute_atom": null}, "ground_state": {"method": "r²SCAN", "program": "dft", "energy_above_hull_meV_per_atom": 178, "magnetic_order": "none"}, "notes_on_the_results": {"notes": ["With the Pt on Ti, a check fails. The crystal itself has a lower form, into which the defect lets it relax. With the atom put back, the supercell of 72 atoms relaxes to 15 meV per atom under the crystal, or 1.07 eV in all. There N has moved furthest, by 0.25 Å, and to within 0.1 Å the space group is R-3. So the numbers below are only as calculated, and none counts as a value.", "Its heat of solution on Ti is 1.53 eV, counted from fcc Pt (space group Fm-3m). That is for the growth of the host that favours the solute most, with a chemical potential, counted from the element at 0 K, of −2.86 eV for Ti, in equilibrium with N₂ gas at 1000 K and 1 bar and solid NbN (structure by analogy). It would be 2.80 eV on N2, 2.83 eV on N1 and 3.57 eV on Nb, in the growth that favours each. So those differences aren't site preferences. In a growth in which the host is poorest in Ti, the Pt prefers the site of Ti to that of Nb by 2.04 eV. In a growth in which the host is poorest in N, the Pt prefers the site of Ti to that of N2 by 0.10 eV. In a growth in which the host is poorest in Nb, the Pt prefers the site of Ti to that of Nb by 2.04 eV. At saturation the heat on Ti is 1.95 eV, with chemical potentials, counted from the elements at 0 K, of −0.42 eV for Pt and −2.86 eV for Ti, in equilibrium with N₂ gas at 1000 K and 1 bar, solid NbN (structure by analogy) and solid NbPt₃ from the Materials Project. That heat depends on how stable solid NbN really is, for which only a predicted structure was used. The higher that is, the less dissolves. The host lies 178 meV per atom above its competing phases, which set the chemical potentials. Its own atoms' are on average that much higher, and one element's may be several times that, which would shift the heats.", "Relaxing moves the nearest atoms: 6 N by 0.48 Å outwards on average. By the cell's stress and the host's bulk modulus, each atom of Pt would swell the crystal by 8.3 Å³, or 79% of a mean atom's volume. For the fixed cell's strain, 0.06 eV has been taken off its energy there. For so large a misfit, larger cells changed the heats by up to 0.2 eV in our tests. The Pt has next to no moment.", "With the Pt on N2, a check fails. The crystal itself has a lower form, into which the defect lets it relax. With the atom put back, the supercell of 72 atoms relaxes to 13 meV per atom under the crystal, or 0.96 eV in all. There N has moved furthest, by 0.23 Å, and to within 0.1 Å the space group is P-1. With the Pt on N1, a check fails. The crystal itself has a lower form, into which the defect lets it relax. With the atom put back, the supercell of 72 atoms relaxes to 15 meV per atom under the crystal, or 1.07 eV in all. There N has moved furthest, by 0.25 Å, and to within 0.1 Å the space group is R-3. The electrons or holes that it frees crowd the bands of so small a supercell, which can make its energy far too high. With the Pt on Nb, a check fails. The crystal itself has a lower form, into which the defect lets it relax. With the atom put back, the supercell of 72 atoms relaxes to 13 meV per atom under the crystal, or 0.96 eV in all. There N has moved furthest, by 0.22 Å, and to within 0.1 Å the space group is P-1. That bears on no value, but does on any figure above for that site or pair."]}, "run_times": {"this_property": ["Choice of a supercell: 3 s on 16 vCPUs (AMD EPYC).", "r²SCAN single point, 15 runs: from 25 s (8 atoms, 1,944 k-points) to 5.1 min (72 atoms, 6×6×6 k-mesh) on 16 vCPUs, summing to 25 min.", "r²SCAN relaxation in a fixed cell, 8 runs (72 atoms, 3×3×3 k-mesh): from 27 s (7 steps) to 2.1 min (14 steps) on 16 vCPUs (AMD EPYC), summing to 9.2 min.", "Together these used 9.3 vCPU-hours.", "Its runs, timed or not, include those on the perfect crystal, but not any shared ones behind its elements' energies and its competing phases."]}}